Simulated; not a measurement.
{"material": "amorphous Si₀.₇Ba₀.₃O₁.₀₃N₀.₄₄ on monolayer MoSe₂", "family": "amorphous insulators on monolayer channels", "design": {"channel": "MoSe2", "host": "Si", "guest": "Ba", "share": 0.3, "nitrogen": 0.3}, "what": "one periodic stack of amorphous Si₀.₇Ba₀.₃O₁.₀₃N₀.₄₄ and monolayer MoSe₂, with two interfaces", "formula": "Ba16Mo12H8N24O58Se24Si37", "method": "A stack is periodic, with one perfect trigonal prismatic sheet of 12 formula units between the two faces of a film of the insulator. The film was melted and quenched alone by the learned potential PET-MAD, with every mass set to 25 u, and four hydrogens on each face, which extra anions balance (two H₂O in an oxide). Restraints kept it within 21 Å, the anions apart, and each hydrogen on an anion near its face. That potential, with D3's dispersion, laid the sheet on the film and set the stack's height. Then r²SCAN+rVV10 relaxed its atoms for up to about eight steps at Γ, and r²SCAN at one other k-point lined up the sheet and the film's middle by the potentials at their atoms. The insulator's edges are medians over 6 cells of the glass alone, which PET-MAD quenched and r²SCAN relaxed. They are from PBE0 with 1/ε∞ of exact exchange, in one snapshot of PET-MAD's zero-point and 300 K vibrations. The sheet is cut from the 2H crystal, as r²SCAN+rVV10 relaxes that. Its edges are the free sheet's in HSE06, each moved as spin–orbit coupling moves r²SCAN's. The code is our DFT code, but for the crystal, the spin–orbit shifts and the glass's ε∞, which are VASP's.", "check_against_measurements": {"summary": "This method failed its check, against 20 barriers for holes by photoemission on MoS₂ and WS₂ of one or more layers. A change of insulator was 1.31 eV off (root mean square), where 0.5 was allowed and predicting no change gives 1.28. The values were 1.0 eV off, and the worst, one each of TiO₂ and ZnO, 2.5 eV. Three changes of channel on silica were 0.95 eV off, against 0.57. Six conduction edges by internal photoemission were from 0.4 eV too low to 1.4 eV too high. These figures are from before hydrogen was tethered to the anions in the melt. The channel's gap, which the barrier for electrons subtracts, is unchecked, as are the density, the permittivity and the bonds.", "properties": {}}, "caveats": ["The barriers rest on the dipoles of the film's faces, which the potential and the assumed amount of hydrogen set, and the standard errors leave that out. The potential feels no long-range field, and nothing keeps a film unpolarised. So a stack's barriers are for the film's middle, between faces whose own can differ by 2 eV. An insulator that is grown on a sheet may meet it quite differently, and its screening of the sheet's gap isn't included.", "A stack has a gap if r²SCAN gives it over 0.3 eV at its one k-point. The others are averaged in, and the mean is unsound if they are the majority.", "By our own rule, a cell is partly crystallised if its cations' strongest Bragg peak is over half a perfect crystal's. Glassy ones have 0.15 to 0.4 of it, and some lie between.", "The hybrid's gaps of these glasses can miss those of real films by about 2 eV either way. Silica's is 9.9 eV against a measured 8.9 (Afanas'ev and Stesmans, 2000).", "The quick quench leaves defects in some films, such as molecules of water, or silicon with under four anions."], "this_stack": {"electron_barrier_ev": 3.315, "hole_barrier_ev": 0.401, "r2scan_gap_at_one_k_point_ev": 0.394}, "mean_of_all_stacks": {"electron_barrier_ev": 2.381, "hole_barrier_ev": 1.336, "percent_with_a_gap": 68.75}, "partly_crystallised": false, "strongest_bragg_peak_of_the_cations": 0.143, "closest_pair_across_without_hydrogen": {"atoms": "Se–O", "angstrom": 3.09}, "hydrogens_on_no_anion": 0, "oxygens_with_two_or_more_hydrogens": 1, "silicons_with_under_four_anions": 3, "quench_ps": 15.0, "structure_from_learned_potential": {"lattice_angstrom": [[11.46, 0.0, 0.0], [-5.73, 9.924, 0.0], [0.0, 0.0, 26.494]], "sites_fractional": [["Mo", 0.1709, 0.6808, 0.0609], ["Se", 0.8371, 0.3467, 0.9978], ["Se", 0.8359, 0.3482, 0.1228], ["Mo", 0.3367, 0.0124, 0.0613], ["Se", 0.0046, 0.6808, 0.9984], ["Se", 0.0025, 0.6789, 0.1229], ["Mo", 0.1693, 0.1796, 0.0612], ["Se", 0.8365, 0.8481, 0.0002], ["Se", 0.8374, 0.8466, 0.1229], ["Mo", 0.3369, 0.515, 0.0611], ["Se", 0.0037, 0.1806, 0.9984], ["Se", 0.0034, 0.181, 0.1238], ["Mo", 0.5024, 0.8453, 0.0616], ["Se", 0.1697, 0.5136, 0.9985], ["Se", 0.1696, 0.5136, 0.1235], ["Mo", 0.5043, 0.347, 0.0608], ["Se", 0.1707, 0.0136, 0.9989], ["Se", 0.1707, 0.014, 0.1237], ["Mo", 0.6687, 0.6793, 0.0611], ["Se", 0.3362, 0.3475, 0.9991], ["Se", 0.3373, 0.347, 0.1232], ["Mo", 0.8383, 0.0155, 0.0616], ["Se", 0.5026, 0.6802, 0.9984], ["Se", 0.5035, 0.6794, 0.1238], ["Mo", 0.6705, 0.1814, 0.061], ["Se", 0.3374, 0.8466, 0.9985], ["Se", 0.337, 0.8467, 0.1238], ["Mo", 0.8367, 0.5137, 0.0601], ["Se", 0.5023, 0.1785, 0.9987], ["Se", 0.5036, 0.1807, 0.1234], ["Mo", 0.0052, 0.8467, 0.0611], ["Se", 0.6701, 0.5151, 0.9983], ["Se", 0.6704, 0.5135, 0.123], ["Mo", 0.0029, 0.3472, 0.061], ["Se", 0.6705, 0.0124, 0.0001], ["Se", 0.6705, 0.0144, 0.1238], ["Ba", 0.6277, 0.0888, 0.8817], ["Si", 0.5836, 0.8643, 0.657], ["Si", 0.1475, 0.8283, 0.3849], ["O", 0.9786, 0.9879, 0.469], ["Ba", 0.0078, 0.7711, 0.5133], ["Si", 0.15, 0.7095, 0.2774], ["Si", 0.8361, 0.1136, 0.5992], ["Si", 0.2838, 0.3486, 0.269], ["O", 0.5306, 0.8787, 0.7143], ["O", 0.0792, 0.2658, 0.4998], ["O", 0.164, 0.5546, 0.8566], ["O", 0.9166, 0.2916, 0.2288], ["Si", 0.373, 0.1048, 0.4139], ["Ba", 0.8047, 0.4514, 0.6653], ["Si", 0.8533, 0.1353, 0.6931], ["O", 0.0637, 0.1757, 0.3957], ["N", 0.7001, 0.5744, 0.7088], ["O", 0.3996, 0.3247, 0.7801], ["N", 0.2587, 0.4095, 0.4242], ["Si", 0.6541, 0.5926, 0.4587], ["O", 0.5149, 0.606, 0.4576], ["Ba", 0.9254, 0.8385, 0.2836], ["O", 0.2139, 0.3964, 0.6013], ["O", 0.0175, 0.3582, 0.3084], ["N", 0.7831, 0.4685, 0.7899], ["O", 0.4674, 0.5118, 0.3671], ["O", 0.7086, 0.8904, 0.8683], ["N", 0.5064, 0.0981, 0.6234], ["O", 0.1642, 0.8965, 0.7761], ["O", 0.3349, 0.5072, 0.8073], ["O", 0.9223, 0.0901, 0.288], ["Ba", 0.5155, 0.0877, 0.7289], ["Ba", 0.4589, 0.6173, 0.5661], ["N", 0.1955, 0.556, 0.4886], ["N", 0.8904, 0.0437, 0.5574], ["Si", 0.1166, 0.7755, 0.6464], ["O", 0.5506, 0.088, 0.5204], ["O", 0.328, 0.0391, 0.4718], ["O", 0.6192, 0.457, 0.4211], ["Si", 0.3983, 0.9703, 0.5065], ["Si", 0.3975, 0.9302, 0.6138], ["O", 0.4637, 0.5588, 0.725], ["O", 0.1724, 0.7844, 0.8606], ["O", 0.3354, 0.509, 0.262], ["N", 0.8449, 0.9212, 0.3696], ["Si", 0.1337, 0.29, 0.6472], ["Ba", 0.3923, 0.2625, 0.8738], ["O", 0.8556, 0.5044, 0.5103], ["N", 0.8093, 0.2263, 0.7309], ["N", 0.3522, 0.2407, 0.3987], ["O", 0.0617, 0.3662, 0.7866], ["Si", 0.3963, 0.6692, 0.2528], ["Si", 0.0221, 0.7592, 0.7595], ["O", 0.1774, 0.3655, 0.701], ["N", 0.7336, 0.0202, 0.649], ["O", 0.0884, 0.6232, 0.6396], ["N", 0.1604, 0.8346, 0.2389], ["O", 0.385, 0.8361, 0.4799], ["O", 0.2847, 0.9728, 0.3766], ["Ba", 0.2694, 0.6155, 0.7021], ["O", 0.1389, 0.2687, 0.2386], ["O", 0.2888, 0.7049, 0.282], ["O", 0.9987, 0.3553, 0.4254], ["Si", 0.936, 0.1971, 0.4081], ["O", 0.4997, 0.4713, 0.6349], ["O", 0.0287, 0.5656, 0.2569], ["Si", 0.9501, 0.0968, 0.5005], ["O", 0.7702, 0.6007, 0.2809], ["O", 0.2787, 0.878, 0.6592], ["N", 0.5492, 0.353, 0.3207], ["O", 0.5877, 0.3656, 0.2312], ["N", 0.6475, 0.3401, 0.8866], ["O", 0.852, 0.1164, 0.4586], ["N", 0.6211, 0.739, 0.6553], ["O", 0.8134, 0.6074, 0.591], ["Si", 0.07, 0.6244, 0.8473], ["Si", 0.8977, 0.3261, 0.78], ["O", 0.0295, 0.7696, 0.6978], ["Si", 0.7953, 0.4135, 0.8538], ["N", 0.9113, 0.4929, 0.7663], ["O", 0.8208, 0.1502, 0.3652], ["Ba", 0.7331, 0.2911, 0.4577], ["N", 0.7957, 0.7311, 0.4502], ["Si", 0.9345, 0.4074, 0.2711], ["Si", 0.7368, 0.4932, 0.5487], ["Si", 0.5036, 0.3888, 0.3766], ["N", 0.8252, 0.2852, 0.8372], ["Si", 0.2304, 0.9351, 0.8344], ["O", 0.3796, 0.1207, 0.2615], ["N", 0.9248, 0.5599, 0.8782], ["Ba", 0.9019, 0.7874, 0.8837], ["N", 0.4606, 0.8262, 0.6131], ["Ba", 0.5491, 0.0846, 0.3134], ["O", 0.2322, 0.3058, 0.3267], ["O", 0.787, 0.3767, 0.2892], ["Si", 0.4026, 0.5572, 0.4129], ["O", 0.7684, 0.1981, 0.5728], ["Si", 0.8029, 0.0125, 0.3343], ["Si", 0.1362, 0.4022, 0.4621], ["N", 0.0374, 0.6199, 0.7807], ["Si", 0.1799, 0.4392, 0.8287], ["Si", 0.5768, 0.5843, 0.6775], ["Si", 0.2743, 0.695, 0.4518], ["Si", 0.8962, 0.8742, 0.4203], ["Si", 0.4493, 0.4812, 0.7777], ["O", 0.0736, 0.8408, 0.6031], ["O", 0.1096, 0.7465, 0.3316], ["Si", 0.2245, 0.2762, 0.3864], ["O", 0.3929, 0.0252, 0.8304], ["Ba", 0.8866, 0.8697, 0.6395], ["O", 0.1738, 0.3236, 0.8678], ["O", 0.1669, 0.7371, 0.4276], ["Si", 0.0009, 0.2416, 0.2662], ["Si", 0.4446, 0.2791, 0.2646], ["Si", 0.7412, 0.5889, 0.7695], ["O", 0.9014, 0.0448, 0.7251], ["O", 0.1599, 0.1619, 0.6503], ["O", 0.6628, 0.948, 0.3054], ["O", 0.0292, 0.8562, 0.4009], ["N", 0.8785, 0.7452, 0.7828], ["O", 0.7327, 0.8528, 0.2295], ["O", 0.3611, 0.6733, 0.4062], ["O", 0.6041, 0.5678, 0.8038], ["Si", 0.6143, 0.1803, 0.5754], ["Ba", 0.6983, 0.8477, 0.7718], ["Si", 0.6873, 0.444, 0.2807], ["Ba", 0.3647, 0.2462, 0.5931], ["O", 0.6349, 0.5311, 0.516], ["O", 0.5273, 0.1525, 0.4047], ["N", 0.639, 0.3341, 0.5685], ["Ba", 0.1483, 0.1536, 0.7503], ["N", 0.9583, 0.2283, 0.6414], ["N", 0.153, 0.0144, 0.8603], ["O", 0.3158, 0.9207, 0.5592], ["Ba", 0.0281, 0.4474, 0.5697], ["H", 0.6953, 0.8892, 0.2556], ["H", 0.6541, 0.7722, 0.2176], ["H", 0.2365, 0.9319, 0.2454], ["H", 0.156, 0.8175, 0.2012], ["H", 0.6498, 0.8311, 0.8942], ["H", 0.0881, 0.2694, 0.8842], ["H", 0.1626, 0.0269, 0.8985], ["H", 0.6594, 0.3896, 0.9198]]}, "structure_after_r2scan": {"lattice_angstrom": [[11.46, 0.0, 0.0], [-5.73, 9.924, 0.0], [0.0, 0.0, 26.494]], "sites_fractional": [["Mo", 0.1873, 0.7076, 0.0603], ["Se", 0.8535, 0.3744, 0.9964], ["Se", 0.8533, 0.377, 0.1232], ["Mo", 0.3533, 0.0406, 0.0616], ["Se", 0.0215, 0.708, 0.9969], ["Se", 0.0184, 0.7058, 0.1222], ["Mo", 0.1868, 0.2084, 0.0611], ["Se", 0.854, 0.8768, 0.9989], ["Se", 0.8556, 0.8749, 0.1235], ["Mo", 0.3531, 0.5415, 0.0608], ["Se", 0.0202, 0.2083, 0.9981], ["Se", 0.0204, 0.2092, 0.1235], ["Mo", 0.5204, 0.8742, 0.0614], ["Se", 0.1863, 0.5409, 0.9974], ["Se", 0.1862, 0.5412, 0.1238], ["Mo", 0.5204, 0.3744, 0.0607], ["Se", 0.1885, 0.0425, 0.9984], ["Se", 0.1863, 0.0413, 0.1242], ["Mo", 0.6872, 0.7084, 0.0607], ["Se", 0.3532, 0.3748, 0.9983], ["Se", 0.3543, 0.375, 0.1238], ["Mo", 0.8548, 0.0426, 0.0614], ["Se", 0.5199, 0.7084, 0.9981], ["Se", 0.5206, 0.7071, 0.1236], ["Mo", 0.6876, 0.2098, 0.0609], ["Se", 0.3549, 0.8754, 0.9981], ["Se", 0.3535, 0.8736, 0.1239], ["Mo", 0.8533, 0.5407, 0.0591], ["Se", 0.5184, 0.2055, 0.9985], ["Se", 0.5203, 0.2081, 0.1239], ["Mo", 0.0213, 0.8749, 0.0605], ["Se", 0.6862, 0.5422, 0.9974], ["Se", 0.6879, 0.5413, 0.123], ["Mo", 0.0193, 0.3753, 0.0605], ["Se", 0.6879, 0.0415, 0.9994], ["Se", 0.6877, 0.0426, 0.1243], ["Ba", 0.6259, 0.0809, 0.8777], ["Si", 0.5762, 0.8583, 0.6579], ["Si", 0.1439, 0.8204, 0.3849], ["O", 0.9724, 0.9796, 0.4691], ["Ba", 0.0037, 0.7618, 0.5138], ["Si", 0.1462, 0.699, 0.2781], ["Si", 0.8285, 0.1069, 0.5994], ["Si", 0.2802, 0.34, 0.2698], ["O", 0.5223, 0.8735, 0.7152], ["O", 0.0715, 0.2563, 0.4999], ["O", 0.1659, 0.554, 0.8576], ["O", 0.9159, 0.2839, 0.2265], ["Si", 0.3699, 0.0958, 0.4131], ["Ba", 0.8027, 0.4455, 0.6663], ["Si", 0.8481, 0.1293, 0.6934], ["O", 0.0597, 0.1668, 0.3955], ["N", 0.6921, 0.5634, 0.71], ["O", 0.3964, 0.3176, 0.7794], ["N", 0.2558, 0.3999, 0.4256], ["Si", 0.6508, 0.5856, 0.4585], ["O", 0.5136, 0.6024, 0.4565], ["Ba", 0.9288, 0.8349, 0.2862], ["O", 0.2092, 0.3913, 0.6018], ["O", 0.0135, 0.3506, 0.3066], ["N", 0.7806, 0.4632, 0.7919], ["O", 0.4609, 0.5018, 0.3666], ["O", 0.7014, 0.8827, 0.8679], ["N", 0.4977, 0.0916, 0.6225], ["O", 0.1598, 0.8914, 0.7766], ["O", 0.3326, 0.4984, 0.8093], ["O", 0.9187, 0.082, 0.2872], ["Ba", 0.5128, 0.0861, 0.7275], ["Ba", 0.4563, 0.615, 0.5667], ["N", 0.1897, 0.5475, 0.4884], ["N", 0.8804, 0.0345, 0.5573], ["Si", 0.1105, 0.7685, 0.6469], ["O", 0.5445, 0.0772, 0.5202], ["O", 0.323, 0.029, 0.4707], ["O", 0.6135, 0.4481, 0.4215], ["Si", 0.3923, 0.9603, 0.5062], ["Si", 0.3901, 0.9231, 0.6136], ["O", 0.4588, 0.5531, 0.7257], ["O", 0.1684, 0.7826, 0.8621], ["O", 0.332, 0.4993, 0.2595], ["N", 0.8421, 0.9149, 0.3692], ["Si", 0.1286, 0.2844, 0.6475], ["Ba", 0.3904, 0.2568, 0.8718], ["O", 0.8503, 0.4992, 0.5106], ["N", 0.8051, 0.2187, 0.7327], ["N", 0.3486, 0.231, 0.3974], ["O", 0.0596, 0.3609, 0.7886], ["Si", 0.3952, 0.6617, 0.2566], ["Si", 0.0179, 0.7525, 0.7603], ["O", 0.1689, 0.3582, 0.7017], ["N", 0.7259, 0.015, 0.6496], ["O", 0.084, 0.6167, 0.6399], ["N", 0.1619, 0.8263, 0.2397], ["O", 0.3814, 0.8273, 0.4791], ["O", 0.2825, 0.9634, 0.3751], ["Ba", 0.2616, 0.6092, 0.7043], ["O", 0.1366, 0.2583, 0.2384], ["O", 0.2828, 0.6909, 0.2845], ["O", 0.9952, 0.3467, 0.4247], ["Si", 0.9314, 0.1878, 0.4078], ["O", 0.4955, 0.4678, 0.6346], ["O", 0.0261, 0.5577, 0.2551], ["Si", 0.9419, 0.0878, 0.5005], ["O", 0.7707, 0.5961, 0.2798], ["O", 0.2725, 0.8725, 0.6593], ["N", 0.5481, 0.3477, 0.3203], ["O", 0.5833, 0.3662, 0.2301], ["N", 0.6468, 0.3364, 0.8886], ["O", 0.8451, 0.1068, 0.4579], ["N", 0.6183, 0.7359, 0.6578], ["O", 0.8059, 0.597, 0.5925], ["Si", 0.0687, 0.6211, 0.8489], ["Si", 0.8957, 0.3217, 0.781], ["O", 0.0234, 0.7607, 0.6985], ["Si", 0.7949, 0.4102, 0.8555], ["N", 0.9089, 0.4872, 0.7668], ["O", 0.8177, 0.1431, 0.3642], ["Ba", 0.7289, 0.2838, 0.4594], ["N", 0.7952, 0.7206, 0.4487], ["Si", 0.9308, 0.399, 0.2688], ["Si", 0.7304, 0.4862, 0.549], ["Si", 0.4997, 0.3807, 0.3766], ["N", 0.8256, 0.2822, 0.8391], ["Si", 0.2245, 0.9316, 0.8348], ["O", 0.3804, 0.1159, 0.2601], ["N", 0.9245, 0.5552, 0.8815], ["Ba", 0.8947, 0.781, 0.8817], ["N", 0.4537, 0.8196, 0.6139], ["Ba", 0.5423, 0.071, 0.3145], ["O", 0.2267, 0.2996, 0.3272], ["O", 0.7827, 0.3685, 0.2854], ["Si", 0.3982, 0.5487, 0.4129], ["O", 0.7621, 0.1924, 0.5729], ["Si", 0.7985, 0.0046, 0.3339], ["Si", 0.1309, 0.3934, 0.4623], ["N", 0.0352, 0.6158, 0.7827], ["Si", 0.1779, 0.4349, 0.8304], ["Si", 0.5723, 0.5786, 0.6781], ["Si", 0.2691, 0.686, 0.4516], ["Si", 0.8923, 0.8667, 0.4201], ["Si", 0.4466, 0.4749, 0.7779], ["O", 0.0658, 0.8329, 0.6037], ["O", 0.1038, 0.7349, 0.3321], ["Si", 0.2206, 0.2676, 0.387], ["O", 0.3875, 0.0232, 0.8317], ["Ba", 0.8853, 0.8693, 0.641], ["O", 0.1693, 0.3198, 0.8706], ["O", 0.162, 0.7296, 0.4278], ["Si", 0.9978, 0.2329, 0.2652], ["Si", 0.4436, 0.2738, 0.2646], ["Si", 0.7371, 0.581, 0.7705], ["O", 0.8971, 0.0382, 0.7247], ["O", 0.1568, 0.1576, 0.6503], ["O", 0.6597, 0.9393, 0.304], ["O", 0.0281, 0.853, 0.3994], ["N", 0.8739, 0.7397, 0.7831], ["O", 0.731, 0.8389, 0.2298], ["O", 0.3539, 0.6629, 0.4054], ["O", 0.5999, 0.5613, 0.8052], ["Si", 0.6068, 0.1727, 0.5747], ["Ba", 0.6917, 0.8381, 0.7691], ["Si", 0.685, 0.4393, 0.2797], ["Ba", 0.359, 0.2442, 0.5909], ["O", 0.6307, 0.5279, 0.5164], ["O", 0.5246, 0.1441, 0.4041], ["N", 0.629, 0.325, 0.5657], ["Ba", 0.1426, 0.1484, 0.7508], ["N", 0.9528, 0.2211, 0.6413], ["N", 0.1459, 0.0113, 0.8596], ["O", 0.3079, 0.9092, 0.5584], ["Ba", 0.0237, 0.4414, 0.5702], ["H", 0.6929, 0.8765, 0.2551], ["H", 0.6578, 0.7495, 0.2227], ["H", 0.2375, 0.9234, 0.2466], ["H", 0.1576, 0.8085, 0.2021], ["H", 0.6298, 0.8106, 0.8872], ["H", 0.081, 0.2648, 0.8852], ["H", 0.1543, 0.0263, 0.8977], ["H", 0.6547, 0.3982, 0.9178]]}, "definitions": "The barrier for holes is the channel's valence edge less the insulator's, and that for electrons is the insulator's conduction edge less the channel's. By our own rule, the glass's valence edge passes over one filled level for every 20 anions, which in oxides usually puts it 0.2 to 0.7 eV under the highest, and with nitrogen can put it further. Its conduction edge passes over up to as many empty levels that are spread over fewer than ten atoms.", "run_times": ["r²SCAN and HSE06 on the channel in our DFT code, 2 runs (3 to 12 atoms): 10 to 58 s each on 16 vCPUs (AMD EPYC).", "melt, quench and vibrations of the glass with PET-MAD, 6 runs (114 atoms): 2,363 to 2,524 s each on 4 vCPUs (AMD EPYC).", "r²SCAN relaxation of the glass in our DFT code, 6 runs (114 atoms): 222 to 1,171 s each on 16 vCPUs (AMD EPYC, Intel Xeon).", "levels of the glass in our DFT code, once with HSE06 and twice with dielectric-dependent PBE0, 6 runs (114 atoms): 201 to 452 s each on 16 vCPUs (AMD EPYC).", "melt and quench of the film with PET-MAD, 16 runs (143 atoms): 2,017 to 3,082 s each on 4 vCPUs (AMD EPYC).", "relaxation of the sheet on the film with PET-MAD and D3, 16 runs (179 atoms): 481 to 896 s each on 4 vCPUs (AMD EPYC).", "r²SCAN+rVV10 relaxation of the stack in our DFT code, 16 runs (179 atoms): 82 to 290 s each on 16 vCPUs (AMD EPYC, Intel Xeon)."]}